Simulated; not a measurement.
{"formula": "WMo2", "space_group": "I4/mmm", "property": "electric field gradients and quadrupole couplings", "method": {"name": "r²SCAN", "program": "dft", "known_error": "In our tests on 74 crystals, 83 quadrupole couplings of various elements lay typically 10% from the measured ones, and within 25% four times in five, though small ones can be far off."}, "notes": ["The gradients are for atoms at rest. Vzz is the tensor's principal value of largest size. A coupling is the size of eQVzz/h, for the isotope's tabulated quadrupole moment Q (Stone, IAEA, INDC(NDS)-0833, 2021).", "Spin–orbit coupling is left out, which can move the gradients at and beside W. In our tests it moved some heavy elements' by next to nothing, and Bi's in Bi₂Se₃ by over half.", "We haven't compared a gradient at W with measurement, so the known error doesn't cover it."], "caution": "Some of these results are doubtful; see the notes after them.", "values": {"sites": {"W": {"Vzz_1e21_V_per_m2": -2.32, "asymmetry": 0.0}, "Mo": {"Vzz_1e21_V_per_m2": 0.51, "asymmetry": 0.0, "Vzz_axis": "along c", "isotope": "95Mo", "quadrupole_coupling_size_MHz": 0.269, "highest_NQR_line_MHz": 0.081}}}, "structure": {"cell": {"a": 3.156, "c": 9.473}, "sites": [["W", "2a", 0, 0, 0], ["Mo", "4e", 0, 0, 0.3332]], "relaxed_in": "r²SCAN", "starting_structure": "a calculated one from the Alexandria database"}, "ground_state": {"method": "r²SCAN", "program": "dft", "energy_above_hull_meV_per_atom": 2, "magnetic_order": "none"}, "notes_on_the_results": {"notes": ["By Löwdin's projections, Mo's d orbitals hold 5.27 electrons, and dxy + dx²−y² − (dxz + dyz)/2 − dz² is +0.01, with z along the axis of Vzz. These counts move charge from anions to cations, so they compare only between sites with like neighbours, and to about 0.03 electron. A positive imbalance makes Vzz more positive, but uneven p orbitals, which aren't counted, often outweigh it.", "At W, a coarser mesh of k-points may change the gradient by up to a quarter, or by 0.04 × 10²¹ V/m² where it is small."]}, "run_times": {"this_property": ["r²SCAN single point with electric field gradients (3 atoms, 21,600 k-points): 20 s on 16 vCPUs (Intel Xeon).", "r²SCAN single point with electric field gradients (3 atoms, 7,776 k-points): 29 s on 4 vCPUs (Intel Xeon).", "r²SCAN single point (3 atoms, 4,608 k-points): 13 s on 4 vCPUs (Intel Xeon).", "Together these used 8.1 vCPU-minutes."]}}